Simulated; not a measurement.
{"formula": "BaY2ZnO5", "space_group": "Pnma", "property": "relaxed structure and ground state", "method": {"name": "r²SCAN+D3", "program": "dft", "in_general": "The crystal is relaxed with density functional theory in a plane-wave PAW code, using r²SCAN+D3, with spin. That is r²SCAN, a meta-GGA functional, with the D3(BJ) correction for dispersion forces. DFT starts from a learned potential's guess (PET-MAD or PET-OMat) where that lies near the starting structure, and from the starting structure too where the guess goes far. A few collinear magnetic orders are tried wherever a moment survives, and the relaxation keeps the starting symmetry unless such an order lowers it. All this is at 0 K, for perfectly ordered crystals, without zero-point energy, spin–orbit coupling or a Hubbard U. D3 adds an attraction between pairs of atoms, whose strength goes by their elements and their numbers of neighbours. It is used with Becke–Johnson damping and without its three-body term. D4 has one, but its pair terms differ too, since they depend on charges and have other fitted numbers. In the binding between layers, chains or molecules, that difference outweighed the triples in about half of 38 crystals that we compared. For some elements the pairs' strength can change abruptly with the number of neighbours, which put steps of up to 75 meV per atom in the energies of their measured crystals as we scaled the cells. Such steps turned up with Cr, Mn, Fe, Co, Ni, Ge, Mo, Tc, Ru, Pd, In, Sn, W, Re, Tl and Pb, though seldom with some of them."}, "values": {"volume_Å3_per_atom": 13.69, "density_g_per_cm3": 6.21, "formation_energy_eV_per_atom": -3.215, "band_gap_eV": 3.67, "least_direct_gap_eV": 3.67, "magnetic_order": "none"}, "structure": {"cell": {"a": 12.288, "b": 5.692, "c": 7.043}, "sites": [["Ba", "4c", 0.1, 0.25, 0.077], ["Y", "4c", 0.2078, 0.25, 0.6205], ["Y", "4c", 0.4255, 0.25, 0.8998], ["Zn", "4c", 0.3494, 0.25, 0.3089], ["O", "4c", 0.3994, 0.25, 0.5741], ["O", "8d", 0.0654, 0.503, 0.6668], ["O", "8d", 0.2248, 0.4984, 0.3586]], "relaxed_in": "r²SCAN+D3", "starting_structure": "a measured one from the Crystallography Open Database", "before_relaxation": {"space_group": "Pnma", "cell": {"a": 12.324, "b": 5.706, "c": 7.068}, "sites": [["Ba", "4c", 0.0996, 0.25, 0.0767], ["Y", "4c", 0.2063, 0.25, 0.622], ["Y", "4c", 0.4266, 0.25, 0.8956], ["Zn", "4c", 0.3495, 0.25, 0.3058], ["O", "4c", 0.394, 0.25, 0.575], ["O", "8d", 0.063, 0.513, 0.667], ["O", "8d", 0.243, 0.52, 0.355]]}}, "measured": ["Measured at an unlisted temperature: a = 12.324 Å, b = 5.706 Å and c = 7.068 Å (Michel and Raveau, Journal of Solid State Chemistry, 1983; COD 1001250). The relaxed volume is 0.9% smaller. In the measured cell, the relaxed fractional coordinates put every atom within 0.26 Å of its measured place."], "notes_on_the_results": {"notes": ["Relaxed BaY₂ZnO₅: space group Pnma, 36 atoms in the primitive cell, 13.69 Å³ per atom, 6.21 g/cm³", "Neighbours: Ba has 11 O at 2.69 to 3.26 Å and 1 Zn at 3.18 Å. Y1 and Y2 have 7 O at 2.29 to 2.38 Å and 1 Zn at 2.80 to 3.03 Å. Zn has 5 O (1 at 1.97, 2 at 2.02 and 2 at 2.11 Å) and 2 Y at 2.80 and 3.03 Å [ZnO₅ square pyramid]. O1 has 1 Zn at 1.97 Å, 2 Y at 2.32 and 2.38 Å and 3 Ba (1 at 2.69 and 2 at 2.85 Å). O2 and O3 have 1 Zn at 2.02 to 2.11 Å, 3 Y at 2.29 to 2.36 Å and 2 Ba at 2.88 to 3.26 Å. The shortest Y–Y distance is 3.32 Å, Ba–Y 3.48 Å and Ba–Ba 3.91 Å.", "DFT ends in this structure both from the starting structure and from a learned potential's guess.", "Formation energy: −3.215 eV per atom, from bcc Ba (space group Im-3m), hcp Y (space group P6_3/mmc, ferromagnetic in r²SCAN+D3, unlike the real metal; the moments lower it by about 40 meV per atom), hcp Zn (space group P6_3/mmc) and O₂ molecules.", "Magnetism: no moments survive from a start with parallel spins.", "Band gap (r²SCAN+D3): 3.67 eV, direct, at Γ."]}, "run_times": {"this_calculation": ["The learned potential PET-MAD, first guess at the structure, which DFT may not use (36 atoms): 11 s on 4 vCPUs (Intel Xeon).", "r²SCAN+D3 single point, 3 runs (36 atoms): from 12 s (80 k-points) to 25 s (24 k-points, spin-polarised) on 16 vCPUs (AMD EPYC), summing to 62 s.", "r²SCAN+D3 relaxation, 2 runs (36 atoms, 5 steps): 10 s (18 k-points) and 19 s (24 k-points) on 16 vCPUs (Intel Xeon).", "r²SCAN+D3 single point with band energies, 3 runs (36 atoms, 24 k-points): from 9 s (bands at 15 k-points) to 41 s (bands at 58 k-points) on 16 vCPUs, summing to 67 s.", "r²SCAN+D3 single point with band energies (36 atoms, 24 k-points, bands at 6 k-points): 18 s on 4 vCPUs (AMD EPYC).", "s-dftd3, D3 dispersion energies at several volumes (36 atoms): 1 s on 4 vCPUs (Intel Xeon).", "Together these used 44 vCPU-minutes."]}}